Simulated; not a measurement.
{"formula": "Ba2MgGa2", "space_group": "Immm", "property": "Bader charges", "method": {"name": "r²SCAN, with Bader's analysis of the density", "program": "our DFT code", "known_error": "In our tests on over 100 crystals, our DFT code's and VASP's mean charges of an element differed by 0.01 e in the median, and by about 0.3 e at most, in perchlorates, where our DFT code's match a calculation with all the electrons."}, "notes": ["A Bader charge is not an oxidation state: in a salt it's usually smaller, and in an alloy it also counts how the atoms share the space.", "Our own script averages the atoms' charges, and gives any maximum of the density on a bond between two like atoms of a non-metal or metalloid to those atoms.", "Electrons between the atoms, as in an electride, count as an atom's unless the density has a maximum there."], "caution": "The crystal's structure or ground state is in some doubt; see the notes after the results.", "structure": {"cell": {"a": 4.606, "b": 7.097, "c": 10.281}, "sites": [["Ba", "4i", 0, 0, 0.3245], ["Mg", "2b", 0, 0.5, 0.5], ["Ga", "4g", 0, 0.1953, 0]], "relaxed_in": "r²SCAN", "starting_structure": "a calculated one from the Alexandria database"}, "values": {"mean_charges_e": {"Ba": 1.12, "Mg": 1.26, "Ga": -1.75}, "mean_basin_volumes_Å3": {"Ba": 33.5, "Mg": 12.2, "Ga": 44.4}}, "ground_state": {"method": "r²SCAN", "program": "our DFT code", "energy_above_hull_meV_per_atom": 63, "magnetic_order": "ferromagnetic", "kind_of_order_is_decided_in_this_method": false}, "notes_on_the_results": {"notes": ["The remaining notes are on the crystal's structure and ground state.", "Another structure of this formula, one from Alexandria in space group C2/m, lies 24 meV per atom below the crystal.", "The magnetic order is undecided, since the lowest states are too close to rank with confidence. DFT often gives a metal weak moments that the real one lacks, so this one's may not be real."]}, "run_times": {"this_property": ["Our DFT code, r²SCAN single point with Bader charges (5 atoms, 576 k-points, spin-polarised): 63 s on 4 vCPUs (AMD EPYC)."]}}